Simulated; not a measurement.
{"formula": "C7H14Cl2O3", "space_group": "Pmn2_1", "property": "band gap", "method": {"name": "HSE06, without phonons or spin–orbit coupling, but for the values that name the coupling", "program": "dft", "known_error": "In our tests on crystals of molecules or rare-gas atoms, HSE06's gap was 2 to 4.6 eV narrower than our G₀W₀'s and 3.8 narrower than one measured band gap, though 0.3 above one edge of absorption."}, "notes": ["HSE06's band edges were sought on its k-mesh, at points where the ground state's bands lie at or near their edges, and where its own levels pointed to a narrower gap. So a place that symmetry doesn't fix is usually taken from those bands, and is only rough.", "Coordinates of k are in the reciprocal axes of the conventional cell."], "structure": {"cell": {"a": 11.342, "b": 10.384, "c": 4.221}, "sites": [["C", "2a", 0, 0.0418, 0], ["C", "2a", 0, 0.5835, 0.378], ["C", "2a", 0, 0.7205, 0.2648], ["C", "4b", 0.1027, 0.3914, 0.3833], ["C", "4b", 0.2103, 0.3224, 0.2674], ["H", "2a", 0, -0.0246, 0.1976], ["H", "2a", 0, 0.1417, 0.076], ["H", "2a", 0, 0.5775, 0.639], ["H", "2a", 0, 0.7247, 0.0065], ["H", "4b", 0.0784, 0.7696, 0.3536], ["H", "4b", 0.0989, 0.3962, 0.6439], ["H", "4b", 0.2115, 0.2246, 0.3615], ["H", "4b", 0.2112, 0.3186, 0.0093], ["H", "4b", 0.2115, 0.6265, 0.8496], ["O", "2a", 0, 0.3262, 0.2759], ["O", "4b", 0.102, 0.5194, 0.2656], ["Cl", "4b", 0.1301, 0.0138, 0.7748]], "relaxed_in": "r²SCAN+rVV10", "starting_structure": "a measured one from the Crystallography Open Database"}, "values": {"band_gap_eV": 6.43, "gap_type": "indirect", "valence_top_at": "zone-boundary point k = (0.5, 0.5, 0.5)", "conduction_bottom_at": "Γ", "least_direct_gap_eV": 6.8, "least_direct_gap_at": "near k = (0.02, 0.39, 0.42)", "band_gap_with_spin_orbit_eV": 6.43}, "ground_state": {"method": "r²SCAN+rVV10", "program": "dft", "energy_above_hull_meV_per_atom": 187, "band_gap_eV": 5.07, "magnetic_order": "none"}, "notes_on_the_results": {"notes": ["Spin–orbit coupling doesn't change the gap in r²SCAN on this structure, and so is taken not to change HSE06's.", "The remaining notes are on the crystal's structure and ground state.", "Its volume ends 8% smaller than in the measured structure from which it began. The calculation leaves out thermal and zero-point expansion."]}, "run_times": {"this_property": ["HSE06 single point with band energies (52 atoms, 12 k-points, bands at 5 k-points): 41 s on 16 vCPUs (AMD EPYC).", "r²SCAN single point (52 atoms, 20 k-points): 20 s on 4 vCPUs (AMD EPYC).", "r²SCAN single point (52 atoms, 84 k-points): 33 s on 16 vCPUs (Intel Xeon).", "r²SCAN single point with band energies, 3 runs (52 atoms, 20 k-points): from 12 s (bands at 10 k-points) to 28 s (bands at 59 k-points) on 16 vCPUs, summing to 55 s.", "r²SCAN+SOC single point with band energies (52 atoms, 20 k-points, with a search for the band edges over many further k-points): 93 s on 16 vCPUs (AMD EPYC).", "Together these used 61 vCPU-minutes.", "Of these, the runs added for a study of the band edges with spin–orbit coupling (methods run: r²SCAN, r²SCAN+SOC) used 50 vCPU-minutes.", "A calculation may also rest on runs that weren't added for it."]}}